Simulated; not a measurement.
{"film": "amorphous In–Ga–Zn oxide (In:Ga:Zn = 3:1:2)", "defect": "one H in an oxygen vacancy", "series": "Single H atoms in oxygen vacancies in amorphous In–Ga–Zn oxide (In:Ga:Zn = 3:1:2), from site to site", "method": "Plane-wave PAW DFT in our DFT code, at the one k-point (¼, ¼, ¼) and at the film's own fixed lattice. r²SCAN found the structures, with the middle of a smooth cutoff at 330 eV in the searches and then at 540 eV. HSE06, DD-PBE0 and HISS are single points at those structures, at 510 eV. DD-PBE0 has 1/ε∞ = 0.26 of exact exchange, by the film's calculated ε∞, and HISS is a double range-separated hybrid. An even number of electrons was relaxed without spin, and then tested for a lower magnetic state in r²SCAN, but in the hybrids only at saddles with a narrow gap. \"HSE06, relaxed\" is no single point, but has each structure converged again in HSE06. At each charge DFT relaxed starting structures about the site, and for a full shell that stayed there a learned potential proposed more. The lowest form at the site was taken, which needn't be the lowest in the cell. Where hops were searched, it then settled, step by step, into any lower minimum that it reaches with its electrons kept, either over less than 0.2 eV or, if that minimum is no hop away, by a way no higher than its lowest hop. Values are for the settled form unless they say otherwise. Only forms with the H on metal were searched, and a hydroxyl beside trapped electrons may lie lower. Further electrons count as the defect's if a metal within 4.2 Å of the H has a good share of them, so their trap may be a new bond beside it. Some starts at −1 moved metals or an O by 1 to 3 Å to make room for one, and how fast such a form arises is unknown. The learned potential followed up only the first round of those starts, and only where that gave a new or lower form. A formation energy has the Fermi level at the conduction edge, counts O from ½O₂ and H from ½H₂ at rest, and has Kumagai and Oba's correction for a charge's images. A level (q/q′) is the Fermi level at which those charges tie. Levels are counted from the same method's conduction edge in the perfect cell, with its atoms at rest, so a negative one is in the gap and a positive one in the band. That edge is at Γ, from a 2×2×2 mesh. Electrons that spread over more than a quarter of the atoms are the band's, and give no value. Atoms' shares and charges, lengths and harmonic wavenumbers are r²SCAN's. A free energy adds the ideal gas and three modes for each atom that comes or goes, and no other change in the film's vibrations or edges. To see whether the glass itself had relaxed, each full shell's form was undone, with any missing O put back in the best of up to 25 holes. A form one hop away wasn't, and may include such a gain. It's the end of one of the lowest few hops, and others may end lower. In, Ga and Zn count as bonded to O within 2.65, 2.35 and 2.5 Å, and to H within 2.45, 2.2 and 2.25. A bond to O is broken or made if it passes that by 0.15 Å on both sides. Coordinates are in Å from the O, the vacant site, the H or the middle of two H.", "film's_making": "The film is modelled by 7 cubic, periodic and stoichiometric cells of 168 atoms, with no surface and no hydrogen of their own. A learned potential cooled each from a melt, at 10 K/ps from 1,900 to 700 K, at no pressure. 1 more of this film's cells was dropped for beginning to crystallise. r²SCAN relaxed the cells to zero pressure, though a cube keeps a shear stress of about 1 GPa, and aged them: it put a vacancy (neutral, and +2) or a proton at each O, or a hydride beside each metal atom, relaxed, undid that and relaxed again, and kept any form that was over 0.04 eV lower with no O–O or metal–metal bond. A wider search can still find lower ones. A sputtered or ALD film isn't made so, and its structure may differ.", "known_errors": "At 34 sites r²SCAN's search was repeated with twice the effort and another seed. Of their 60 forms, 49 kept their energy within 0.05 eV. Seven came out lower, by up to 0.4 eV (about 30% of r²SCAN's gap), and four higher, by up to 0.75. Forms in five compositions were relaxed again in cells eight times as large, in r²SCAN at the lower cutoff and with no new search. Some bare vacancies then gave their electrons to the band, and fell by 0.4 to 1.5 eV (30% of r²SCAN's gap or more), so the small cell can hold forms that a film wouldn't. They were all three neutral ones whose filled level lay within 0.3 eV of the conduction edge, three of 13 from there to 0.7, and seven of nine at +1 within 0.6, but none of 13 deeper forms. With electrons kept at the defect, 39 levels moved by 0.05 eV (root mean square; 4% of that gap), and 81 formation energies by 0.06, but 20 others, in which more than five atoms move over 0.5 Å, by 0.18 (15%). At the same structures, 16 r²SCAN levels differed in VASP by 0.04 eV, and 40 formation energies by 0.07 (root mean squares; 3 and 5% of the gap). From each method's conduction edge, 29 levels lay on average 0.57 eV higher in r²SCAN than in the RPA with G₀W₀'s edge, and 0.40 higher in HSE06 (19 and 14% of G₀W₀'s gap). DD-PBE0's and HISS's differed from the RPA's by 2 and 5% of it (root mean squares), though their gaps are 17% wider. Those tests were made before starts that rearrange the film were added at −1. With about twice the starts, that form's energy then stayed within 0.05 eV at 11 of 16 sites, fell at two, by up to 0.7 eV (about half of r²SCAN's gap), and rose at three, by up to 0.5. In cells eight times as large, 20 forms with two electrons trapped beside one H were relaxed again too. Five of the nine whose filled level lay over r²SCAN's conduction edge or within 0.3 eV of it gave them to the band, but none of 11 deeper ones. With their electrons kept, their levels moved by 0.05 eV (root mean square; 3% of r²SCAN's gap). ", "lab_check": "We found no measured thermodynamic level or formation energy of this defect in an amorphous film, so those and their trends with composition are unchecked. In crystalline ZnO, r²SCAN makes H on an O site a shallow donor, as is observed. Five of hydrogen's harmonic wavenumbers in crystalline ZnO and In₂O₃ were 5.3% from measured ones in r²SCAN (root mean square, with the stretches' anharmonicity taken out), which just misses our bar of 5%. This defect's two were 8% low and 5% high. HSE06's gap of amorphous InGaZnO₄ is 21% under measured ones, and DD-PBE0's and HISS's are 8 to 9% over.", "cell": {"atoms": "In36 Ga12 Zn24 O96", "side_Å": 12.89, "film's_density_g/cm³": 6.19}, "site": "cell 7, site 103 (In4), an O that was chosen at random, apart from its cell's others", "that_O_in_the_perfect_film": {"its_metals_(and_how_many_O_each_has)": "In at 2.10 Å (6 O), In at 2.18 Å (6 O), In at 2.21 Å (6 O), In at 2.27 Å (6 O)", "Bader_charge_e": -1.28, "electron's_potential_energy_over_the_mean_at_O_eV": 0.14, "atoms_within_3.5_Å_xyz": "O 0.00 0.00 0.00; In -0.49 1.26 -1.61; In 1.27 0.65 1.65; In 1.50 -1.43 -0.75; In -1.80 -1.37 -0.24; O 0.77 -0.51 -2.53; O 1.72 -1.57 1.39; O -0.55 0.24 2.85; O -0.36 -2.82 -0.75; O -1.81 2.30 -0.25; O -1.95 -0.43 -2.21; O 2.51 1.60 0.14; O -1.50 -2.22 1.75; O -3.27 -0.07 0.68; O 0.55 2.70 2.08"}, "cell's_gap_eV": {"r²SCAN": 1.17, "HSE06": 2.23, "DD-PBE0": 3.02, "HISS": 3.18, "HSE06, relaxed": 2.19}, "calculated_static_permittivity_in_the_correction": 13.9, "charges": [{"charge": "+1", "starting_structures": "28", "hydrogen_is": "H on metal", "hydrogen": [{"nearest_O_Å": 2.593, "its_metals": "In at 1.95 Å (5 O), In at 2.14 Å (5 O), In at 2.43 Å (5 O)", "Bader_charge_e": -0.5}], "from_the_chosen_site_Å": 0.27, "film's_change": {"furthest_move": "In by 0.27 Å"}, "atoms_within_3.5_Å_xyz": "H 0.00 0.00 0.00; In -0.58 1.00 -1.57; In 1.25 0.46 1.67; In 1.50 -1.74 -0.79; O 0.66 -0.71 -2.41; O 1.56 -1.75 1.33; O -1.89 1.99 -0.22; O 2.43 1.31 0.11; In -2.10 -1.78 -0.34; O -0.60 -0.01 2.74; O -2.04 -0.70 -2.19; O -0.43 -2.97 -0.76; O 0.47 2.47 2.08; O 0.38 3.06 -1.28; Ga -1.14 2.92 1.18; O -1.65 -2.44 1.67; O -3.40 -0.35 0.63", "H's_wavenumbers_cm⁻¹": [1199, 788, 668], "formation_energy_eV": {"r²SCAN": 3.04, "HSE06": 2.98, "DD-PBE0": 3.34, "HISS": 3.62, "HSE06, relaxed": 3.02}, "of_which_the_images'_correction_in_r²SCAN_eV": 0.1, "to_add_for_a_free_energy_eV": {"for its O, against 0.2 bar of O₂": {"100 °C": -0.39}, "for its H, against 0.05 bar of H₂": {"100 °C": 0.28, "250 °C": 0.4}, "note": "Those two gases can't be in equilibrium together. In H₂, water sets a far lower potential for O, which wasn't calculated."}}, {"charge": "0", "starting_structures": "7, of which 7 gave electrons to the conduction band", "no_form": "r²SCAN found none here, and the hybrids weren't tried."}, {"charge": "−1", "starting_structures": "104, of which 77 gave electrons to the conduction band, 8 trapped their charge elsewhere in the film and 2 went to another place or bonding", "hydrogen_is": "H on metal", "hydrogen": [{"nearest_O_Å": 2.577, "its_metals": "In at 1.88 Å (5 O), In at 1.89 Å (4 O)", "Bader_charge_e": -0.46}], "trapped_electrons": {"of_the_highest_filled_level": "In with 3 O has 25% (and gains 0.84 e), In with 5 O has 10% (and gains 0.28 e)", "closest_of_those_metals": "In–In at 2.89 Å, against 3.19 in the perfect film"}, "from_the_chosen_site_Å": 0.81, "film's_change": {"furthest_move": "O by 0.77 Å", "move_over_0.5_Å": "3 O and 1 In", "bonds_broken": "4 In–O and 2 Zn–O", "bonds_made": "1 In–O and 1 Zn–O"}, "atoms_within_3.5_Å_xyz": "H 0.00 0.00 0.00; In -1.20 -1.43 -0.20; In 0.00 1.13 -1.52; O -0.97 2.39 -0.09; O -1.30 -0.51 -2.24; In 2.34 -1.24 -0.47; O 1.45 -0.37 -2.26; O -2.63 -0.01 0.77; O 0.39 -2.72 -0.71; O -0.06 0.37 2.87; O -0.72 -2.11 1.87; In 2.41 0.95 1.42; Ga -2.70 1.75 0.12; O 2.15 -2.06 1.56; Zn 0.84 -1.35 3.01", "H's_wavenumbers_cm⁻¹": [1353, 1163, 749], "trapped_electrons'_Kohn–Sham_level_eV": {"r²SCAN": 0.06, "HSE06": -0.46, "DD-PBE0": -1.18, "HISS": -0.93, "HSE06, relaxed": -0.6}, "formation_energy_eV": {"r²SCAN": 5.26, "HSE06": 4.65, "DD-PBE0": 4.33, "HISS": 4.51, "HSE06, relaxed": 4.63}, "of_which_the_images'_correction_in_r²SCAN_eV": 0.07, "to_add_for_a_free_energy_eV": {"for its O, against 0.2 bar of O₂": {"100 °C": -0.39}, "for its H, against 0.05 bar of H₂": {"100 °C": 0.32}, "note": "Those two gases can't be in equilibrium together. In H₂, water sets a far lower potential for O, which wasn't calculated."}}], "level_(+1/−1)_from_the_conduction_edge_eV": {"r²SCAN": 1.11, "HSE06": 0.84, "DD-PBE0": 0.5, "HISS": 0.45, "HSE06, relaxed": 0.8}, "stable_charge_at_the_conduction_edge,_before_any_hop": {"r²SCAN": "+1", "HSE06": "+1", "DD-PBE0": "+1", "HISS": "+1", "HSE06, relaxed": "+1"}, "those_methods_agree_on_it": true, "formation_energy_of_this_site's_vacancy_with_no_H,_before_any_settling_elsewhere,_by_charge_eV": {"+2": {"r²SCAN": 3.16, "HSE06": 3.27, "DD-PBE0": 3.98, "HISS": 4.38, "HSE06, relaxed": 3.32}, "0": {"r²SCAN": 3.99, "HSE06": 3.64, "DD-PBE0": 3.68, "HISS": 4.09, "HSE06, relaxed": 3.64}}, "energy_of_filling_it_from_H₂,_for_each_H,_with_electrons_at_the_conduction_edge_eV": {"from charge 0 to +1": {"r²SCAN": -0.95, "HSE06": -0.66, "DD-PBE0": -0.35, "HISS": -0.47, "HSE06, relaxed": -0.62}, "from charge +2 to +1": {"r²SCAN": -0.12, "HSE06": -0.29, "DD-PBE0": -0.64, "HISS": -0.76, "HSE06, relaxed": -0.3}}, "notes": ["At charge −1, in r²SCAN, the highest filled level lies over the conduction edge or within 0.3 eV of it, so in a larger cell the band may take its electrons."], "note_on_the_runs": "A run of rough relaxations has up to four, with the time of all and the steps of the longest.", "run_times": ["rough r²SCAN relaxations of a search, in our DFT code, 14 runs (168 atoms): 68 to 370 s each on 8 vCPUs (AMD EPYC).", "relaxations with a learned potential, and not DFT (168 atoms): 7 s on one shared H100.", "rough r²SCAN relaxations of a search, in our DFT code, 45 runs (168 atoms): 149 to 3,191 s each on 4 vCPUs (AMD EPYC, AMD EPYC 9755, Intel Xeon).", "r²SCAN relaxation and single point, in our DFT code, 2 runs (168 atoms): 272 to 274 s each on 8 vCPUs (AMD EPYC, AMD EPYC 9755).", "single points in HSE06, DD-PBE0, HISS, with the search for lower states, in our DFT code, 2 runs (168 atoms): 41 to 51 s each on one H200.", "HSE06 relaxation and single point, in our DFT code, 2 runs (168 atoms): 29 to 31 s each on one H200.", "r²SCAN force constants by finite differences, in our DFT code, 3 runs (168 atoms): 209 to 454 s each on 8 vCPUs (AMD EPYC, Intel Xeon).", "single points in HSE06, DD-PBE0, HISS, with the search for lower states, in our DFT code (168 atoms): 48 s on one H100.", "HSE06 relaxation and single point, in our DFT code (168 atoms): 24 s on one H100.", "the molecule O₂ in each method, in our DFT code (2 atoms): 46 s on one H200.", "the molecule H₂ in each method, in our DFT code (2 atoms): 46 s on one H200.", "r²SCAN relaxation and single point, in our DFT code (168 atoms): 12 s on one H200.", "single points in r²SCAN, HSE06, DD-PBE0, HISS, with the search for lower states, in our DFT code (168 atoms): 132 s on one H200.", "single points in HSE06, with the search for lower states, in our DFT code (168 atoms): 43 s on one H200."]}